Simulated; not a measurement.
{"fragment": "Si2H6", "formula": "Si2H6", "covered_by": "F*, 16 in the cell, or 10.1 a nm²", "face": "MnP-type RhSi(011)", "about": "Part of a network of reactions for the thermal atomic layer deposition of RhSi on itself. The slab was cut from the crystal at rev-vdW-DF2's lattice (a = 5.570, b = 3.107, c = 6.393 Å), and is 7.0 Å thick, with its lowest 50% of atoms held and Si outermost. In rev-vdW-DF2 it had the lowest surface energy of 38 endings of 9 low-index faces that aren't polar, each in its smallest cell, at chemical potentials midway between those of the film's equilibria with its two neighbouring solids. In rev-vdW-DF2's tests of this slab with Cl, CO and an adatom, a finer k-mesh than the energies' moved an energy of adsorption by up to 0.02 eV (1.2%), and more held layers by 0.05 eV (3.8%), where the percentages are of those energies' mean size. The film is taken to be this form of the crystal, though it may grow in another, or be amorphous.", "method": "Plane-wave PAW DFT in our DFT code. rev-vdW-DF2 made the structures and vibrations, from starts that learned potentials proposed, and r²SCAN+rVV10, optB88-vdW and RPBE are single points on those structures. optB88-vdW is close kin to rev-vdW-DF2, so their agreement shows little. RPBE has no dispersion, so it binds large fragments too weakly, to the slab and to each other. A star marks what is adsorbed. Energies are electronic, with no zero-point energy unless they say so. PET-MAD ran with D3 dispersion. The slab is Rh48Si48, with its lowest 48 atoms held, in a cell of 1.58 nm² by 25 Å, with a dipole correction. Its k-mesh is 2×2 shifted for structures and 2×2 shifted for energies, which are extrapolated from a Gaussian smearing of 0.2 eV. Each energy had a search for lower electronic states. rev-vdW-DF2's also tested for a magnet, and the other methods have spin only where it found one. In a bond or a structure the slab's atoms are marked (s) and the layer's (l), and z is from the slab's highest atom under the layer alone. Atoms count as bonded within 1.22 times the sum of their covalent radii plus 0.1 Å, and hollows of different stacking aren't told apart. Wavenumbers are with the slab held still, so by the reduced mass the stretch of a bond to one of its atoms is too low, by up to about half where that atom is much the lighter. The layer is held still too, so the stretch of a heavy atom's bond to one of its light atoms can be several times too low. The layer's copies are spectators, and whatever the equation names is added to them. Every structure has that same count, which stay whole on the slab but are arranged anew, and its energy is taken against the layer alone, as its own search arranged it, which needn't be the lowest way. What is added can squeeze the spectators into the rest of a small cell, which can cost more than on a wide face at this coverage. Only a metal atom that is added, bare or in a complex, may bond to spectators, and not if one of its ligands is their like. Any other bond to one counts as another species, and so as another step. Whether such a layer would form, or last at a process's temperature, isn't tested here.", "the_layer_alone_in_rev-vdW-DF2": {"copies_by_their_bonds": {"F to 1 Si": 13, "F to 1 Rh and 1 Si": 3}, "it_rebuilds_the_face": "It moves atoms of the slab by up to about 1.8 Å."}, "known_errors": ["Against 9 binding energies of H, O and small molecules on Ru, Rh and Ir, derived from measurements, the mean absolute error was 0.33 eV (29% of the mean size) in rev-vdW-DF2, 0.49 (43%) in r²SCAN+rVV10, 0.33 (29%) in optB88-vdW and 0.29 (25%) in RPBE. In rev-vdW-DF2, all of them were too strong. RPBE's error is mostly that of NH₃ and two alkanes, which it binds too weakly or not at all. In rev-vdW-DF2, 7 differences between them of over 0.2 eV (0.61 on average) were 25% off, and 100% had the right sign. So rev-vdW-DF2 missed our pass mark (0.2 eV and 25%, with differences under 50% off and 85% right in sign). Trends between faces are barely tested. No measured case had a halogen, a precursor or a large ligand, or was on Mo or a compound.", "That check is of clean faces. Among spectators only two values were checked, water's binding among O on Ru and CO's barrier to burning among O on Rh (with 0.44 of a layer, against the measured 0.5), and the mean absolute error was 0.18 eV (20% of the mean size) in rev-vdW-DF2, 0.33 (37%) in r²SCAN+rVV10, 0.18 (21%) in optB88-vdW and 0.27 (30%) in RPBE. These are too few for a pass.", "A lower arrangement may exist. A fragment that is no step's reactant has seldom had such a start.", "Of 161 random states and tops on covered faces, a search twice as long from another seed found one lower by over 0.1 eV for 29 (18%), by 1.12 eV at most, and only a higher one for 25. It found one for 1 of the 2 that had none.", "In 14 random cases with no spin in the narrower cells, VASP's r²SCAN+rVV10 gave the saddles' heights over their two ends within 0.008 eV of this program's on average (1.0% of their mean size), and 0.04 eV at worst."], "search": "The learned potential PET-MAD relaxed 112 starts, and then 64 changes to the lowest. The starts brought the free molecule down onto the layer or into a hole in it, or took its poses from the clean face, so a lower form may lie behind a barrier. One more had DFT's state on the clean face, held while the spectators settled. Some were set aside, as one of the slab's atoms left its site (8 starts); it broke up (3 starts); it bonded to a spectator (1 start); a spectator rose out of contact with the slab (1 start). Another learned potential relaxed the lowest again. DFT relaxed 7 of the proposed structures.", "reaction": "Si2H6(g) → Si2H6*", "its_energy_eV": {"covered": {"r²SCAN+rVV10": -1.4, "optB88-vdW": -1.07, "RPBE": 0.12, "signs": "differ, but only by RPBE's"}}, "in_rev-vdW-DF2": {"bonded": "Si to 2 Rh; H to 1 Rh (×2)", "bonded_on_the_clean_face": "Si to 2 Rh and 1 Si (×2); H to 1 Rh (×2)", "bonds_to_the_slab_Å": {"Si1–Rh(s)": [2.51, 2.55], "H3–Rh(s)": [1.7], "H4–Rh(s)": [1.64]}, "own_bonds_Å": {"Si1–H2": 1.48, "Si1–H3": 1.64, "Si1–H4": 1.74, "Si1–Si5": 2.37, "Si5–H6": 1.49, "Si5–H7": 1.49, "Si5–H8": 1.49}, "bader_charge_e": 0.47, "bader_charges_e": {"Si1": 1.43, "H2": -0.6, "H3": -0.42, "H4": -0.28, "Si5": 2.2, "H6": -0.62, "H7": -0.62, "H8": -0.62}, "work_function_eV": {"the_layer_alone": 6.81, "with_it": 6.33}, "wavenumbers_cm-1": "52 98 124 187 211 255 405 408 446 487 496 703 740 817 901 914 998 1302 1551 1736 2163 2186 2194 2199", "to_the_nearest_spectators_Å": ["H3–F(l) 2.20", "H2–F(l) 2.55", "Si1–F(l) 3.02"], "structure_Å": "Si1 0.00 0.00 0.16; H2 -0.95 -1.05 0.59; H3 1.40 -0.78 -0.14; H4 -0.58 1.51 -0.48; Si5 0.76 1.26 2.02; H6 -0.46 1.69 2.76; H7 1.55 2.42 1.53; H8 1.58 0.33 2.84; Rh(s) -0.84 1.03 -2.02; Rh(s) 1.31 -0.78 -1.84; F(l) 1.89 -2.74 0.72; F(l) -1.03 -3.51 1.25; F(l) -2.97 0.28 0.60"}, "doubts": ["Some of these results are doubtful; see the notes after them."], "notes_on_the_results": {"doubts": ["Si2H6*, with the layer, moves an atom of the slab by about 1.79 Å, so it doesn't simply lie on the face as that was cut.", "In rev-vdW-DF2 1 of 7 starts of Si2H6* didn't stay as they were. The lowest of those became SiH3SiH2* + H*, 1.13 eV above the given state, which may be short-lived.", "In rev-vdW-DF2 4 of 6 starts of Si2H6* on the clean face didn't stay as they were. The lowest of those became SiH3SiH2* + H*, 0.06 eV above the given state, which may be short-lived."]}, "run_times": ["a search for a fragment's layers with the learned potential PET-MAD (128 atoms): 7,575 s on 16 vCPUs (AMD EPYC).", "anneals by molecular dynamics, and relaxations with a learned potential, and not DFT (112 atoms): 118 s on one shared H100.", "relaxations with a learned potential, and not DFT, 2 runs (112 to 120 atoms): 2 to 3 s each on one shared H100.", "rev-vdW-DF2 relaxation of a slab in our DFT code, 12 runs (112 to 120 atoms): 119 to 710 s each on 16 vCPUs (AMD EPYC, Intel Xeon).", "rev-vdW-DF2 single point on a slab in our DFT code, with a search for lower electronic states, 4 runs (112 to 120 atoms): 35 to 726 s each on 16 vCPUs (AMD EPYC, Intel Xeon).", "a search for a fragment's poses with the learned potential PET-MAD (104 atoms): 358 s on 16 vCPUs (AMD EPYC).", "a search for a fragment's poses among spectators with the learned potential PET-MAD (120 atoms): 1,844 s on 16 vCPUs (Intel Xeon).", "a search for spectators' places around a held fragment with the learned potential PET-MAD (120 atoms): 664 s on 16 vCPUs (AMD EPYC).", "r²SCAN+rVV10 single point on a slab in our DFT code, with a search for lower electronic states, 2 runs (112 to 120 atoms): 165 to 262 s each on 16 vCPUs (AMD EPYC, Intel Xeon).", "optB88-vdW single point on a slab in our DFT code, with a search for lower electronic states, 2 runs (112 to 120 atoms): 49 to 143 s each on 16 vCPUs (AMD EPYC, Intel Xeon).", "RPBE single point on a slab in our DFT code, with a search for lower electronic states, 2 runs (112 to 120 atoms): 32 to 45 s each on 16 vCPUs (AMD EPYC).", "rev-vdW-DF2 force constants of an adsorbate by finite differences in our DFT code, 2 runs (120 atoms): 414 to 795 s each on 16 vCPUs (AMD EPYC)."]}